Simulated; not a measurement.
{"formula": "Mn2Co3Zn", "space_group": "Cmmm", "property": "relaxed structure and formation energy", "method": {"name": "r²SCAN", "program": "dft", "known_error": "On magnetic metals in our tests, it missed measured formation enthalpies by 0.08 eV per atom and volumes by 2% on average. Its competing phases and elements may have used any of our builds. Put on one zero, their energies agreed within 0.13 meV per atom in nine of ten, but about one magnetic run in fifty ended in another state."}, "notes": ["A learned potential took the relaxation's first steps, and DFT finished it. No distortion of lower symmetry was looked for, except any that an order of spins or orbitals brings, so the crystal may be unstable against one.", "The hull is built from a list of measured and predicted phases of these elements, in the same method. Most of those were relaxed by a learned potential and then loosely by DFT, which in a few left the potential's cell as it was.", "In our tests the cohesive energies of 22 transition metals missed by 0.4 eV per atom on average, and a compound carries its elements' errors in proportion.", "The states at the Fermi level are averaged over about 0.1 eV.", "A label such as Co1 counts that element's sites, in the structure's order.", "The formation energy is relative to antiferromagnetic δ-Mn (lower in r²SCAN than its usual form), ferromagnetic fcc Co (lower in r²SCAN than its usual form) and hcp Zn.", "Our list of phases has no other structure of this formula, so none was compared.", "r²SCAN puts the magnetic metals Cr, Fe and Co too low in energy beside many of their compounds, so one that has been made can seem unstable, most of all where that element is among its competing phases. In our tests, the formation energies of CoSb, Co₂P, Zr₂Co, HfCo₂, FeGe, FeSi and Cr₃Si lay about 0.1 to 0.2 eV per atom above measured ones, but those of Pt's alloys with Cr or Fe (CrPt₃, FePt, FePt₃ and Fe₃Pt) lay about as far below.", "r²SCAN can give a metal moments that are too large, or that the real one lacks, and can choose the wrong order.", "r²SCAN's large moments on Mn made several metals' volumes over 5% too large in our tests."], "values": {"formation_energy_eV_per_atom": -0.051, "energy_above_hull_meV_per_atom": 100, "cohesive_energy_eV_per_atom": 3.74, "band_gap_eV": 0.0, "states_at_fermi_level_per_eV_per_atom": 0.74, "unenhanced_sommerfeld_coefficient_mJ_per_K2_per_mol_of_atoms": 1.73, "density_g_per_cm3": 8.2, "volume_Å3_per_atom": 11.88, "magnetic_order": "ferromagnetic", "kind_of_order_is_decided_in_this_method": true, "net_moment_μB_per_formula_unit": 10.89, "dimensions_of_bonding": 3, "is_polar": false, "nearest_neighbours_Å": {"Co–Zn": 2.46, "Mn–Co": 2.49}, "neighbours": {"Mn": "8 Co (2 at 2.49, 4 at 2.50 and 2 at 2.51 Å), 4 Mn (2 at 2.79 and 2 at 2.95 Å) and 2 Zn at 2.86 Å", "Co1": "4 Zn at 2.50 Å, 4 Mn at 2.51 Å and 6 Co (4 at 2.81 and 2 at 2.95 Å)", "Co2": "2 Zn at 2.46 Å, 6 Mn (2 at 2.49 and 4 at 2.50 Å) and 6 Co (2 at 2.81, 2 at 2.88 and 2 at 2.95 Å)", "Zn": "8 Co (4 at 2.46 and 4 at 2.50 Å) and 4 Mn at 2.86 Å"}, "shortest_distances_of_other_pairs_Å": {"Zn–Zn": 2.95}, "lowest_mixture_of_other_formulas": [{"formula": "MnCo2", "space_group": "Cmmm", "share_of_atoms": 0.583, "formation_energy_eV_per_atom": -0.151, "structure_is_from": "our own calculations"}, {"formula": "MnCoZn2", "space_group": "I4/mmm", "share_of_atoms": 0.333, "formation_energy_eV_per_atom": -0.135, "structure_is_from": "Alexandria"}, {"formula": "Mn2Co", "space_group": "I4/mmm", "share_of_atoms": 0.083, "formation_energy_eV_per_atom": -0.227, "structure_is_from": "our own calculations"}], "energy_above_that_mixture_meV_per_atom": 100}, "structure": {"cell": {"a": 4.029, "b": 11.984, "c": 2.954}, "sites": [["Mn", "4i", 0, 0.3308, 0], ["Co", "2c", 0.5, 0, 0.5], ["Co", "4j", 0, 0.1639, 0.5], ["Zn", "2a", 0, 0, 0]], "relaxed_in": "r²SCAN", "before_relaxation": {"source": "a calculated one from the Alexandria database", "space_group": "Cmmm", "cell": {"a": 4.023, "b": 12.067, "c": 2.867}, "sites": [["Mn", "4i", 0, 0.3352, 0], ["Co", "2c", 0.5, 0, 0.5], ["Co", "4j", 0, 0.1714, 0.5], ["Zn", "2a", 0, 0, 0]]}}, "run_times": {"relaxation_and_ground_state": ["The learned potential PET-OMat, first guess at the structure, which DFT may not use (6 atoms): 9 s on 4 vCPUs (AMD EPYC).", "r²SCAN single point, 11 runs (6 atoms, spin-polarised): from 8 s (120 k-points) to 39 s (660 k-points, light settings) on 4 vCPUs (AMD EPYC), summing to 3.0 min.", "r²SCAN single point, 22 runs (spin-polarised): from 7 s (12 atoms, 320 k-points, light settings) to 25 s (12 atoms, 336 k-points, light settings) on 16 vCPUs (AMD EPYC), summing to 4.8 min.", "r²SCAN relaxation, 5 runs (spin-polarised): from 13 s (6 atoms, 1,188 k-points, 4 steps) to 39 s (12 atoms, 300 k-points, 8 steps) on 16 vCPUs (AMD EPYC), summing to 1.9 min.", "r²SCAN single point (6 atoms, 660 k-points, spin-polarised, light settings): 3.5 min on 4 vCPUs (AMD EPYC).", "r²SCAN single point with band energies (6 atoms, 1,188 k-points, bands at 472 k-points, spin-polarised): 13 s on 16 vCPUs (AMD EPYC).", "Together these used 2.3 vCPU-hours."]}}